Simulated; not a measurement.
{"formula": "Na14Mg2O9", "space_group": "P-3", "property": "electric field gradients and quadrupole couplings", "method": {"name": "r²SCAN", "program": "dft", "known_error": "In our tests on 74 crystals, 83 quadrupole couplings of various elements lay typically 10% from the measured ones, and within 25% four times in five, though small ones can be far off."}, "notes": ["The gradients are for atoms at rest. Vzz is the tensor's principal value of largest size. A coupling is the size of eQVzz/h, for the isotope's tabulated quadrupole moment Q (Stone, IAEA, INDC(NDS)-0833, 2021). A site's number counts its element's sites in the structure's order.", "The remaining notes are on the crystal's structure and ground state.", "The gap in r²SCAN is typically 20 to 30% too narrow, by our tests."], "values": {"sites": {"Na1": {"Vzz_1e21_V_per_m2": -0.32, "asymmetry": 0.0, "Vzz_axis": "along c (towards a neighbouring O)", "isotope": "23Na", "quadrupole_coupling_size_MHz": 0.801, "highest_NQR_line_MHz": 0.4}, "Na2": {"Vzz_1e21_V_per_m2": -1.51, "asymmetry": 0.73, "Vzz_axis": "at 23° to its shortest bond (to O)", "isotope": "23Na", "quadrupole_coupling_size_MHz": 3.79, "highest_NQR_line_MHz": 2.06}, "Na3": {"Vzz_1e21_V_per_m2": -1.41, "asymmetry": 0.75, "Vzz_axis": "at 25° to its shortest bond (to O)", "isotope": "23Na", "quadrupole_coupling_size_MHz": 3.55, "highest_NQR_line_MHz": 1.93}, "Mg": {"Vzz_1e21_V_per_m2": -0.129, "asymmetry": 0.0, "isotope": "25Mg", "quadrupole_coupling_size_MHz": 0.622, "highest_NQR_line_MHz": 0.186}, "O1": {"Vzz_1e21_V_per_m2": -0.3, "asymmetry": 0.0, "isotope": "17O", "quadrupole_coupling_size_MHz": 0.185, "highest_NQR_line_MHz": 0.056}, "O2": {"Vzz_1e21_V_per_m2": 0.75, "asymmetry": 0.0, "isotope": "17O", "quadrupole_coupling_size_MHz": 0.465, "highest_NQR_line_MHz": 0.14}, "O3": {"Vzz_1e21_V_per_m2": 0.79, "asymmetry": 0.54, "isotope": "17O", "quadrupole_coupling_size_MHz": 0.486, "highest_NQR_line_MHz": 0.139}}}, "structure": {"cell": {"a": 6.566, "c": 9.259}, "sites": [["Na", "2c", 0, 0, 0.2517], ["Na", "6g", 0.0412, 0.3614, 0.0908], ["Na", "6g", 0.0696, 0.6927, 0.4088], ["Mg", "2d", "1/3", "2/3", 0.7377], ["O", "1a", 0, 0, 0], ["O", "2d", "1/3", "2/3", 0.9542], ["O", "6g", 0.0607, 0.6954, 0.6642]], "relaxed_in": "r²SCAN", "starting_structure": "a calculated one from the Alexandria database"}, "ground_state": {"method": "r²SCAN", "program": "dft", "energy_above_hull_meV_per_atom": 3, "magnetic_order": "none"}, "run_times": {"this_property": ["r²SCAN single point with electric field gradients (25 atoms, 150 k-points): 9 s on 16 vCPUs (Intel Xeon)."]}}